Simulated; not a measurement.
{"material": "amorphous SiO₂/largely crystalline HfO₂ with an oxide layer of 75% Li and 25% V", "family": "dipole layers between amorphous silica and largely crystalline hafnia", "design": {"dopant": "V", "codopant": "Li", "share": 75}, "added_cations_1e14_per_cm2": {"Li": 5.44, "V": 1.81}, "method": "Learned potentials made this structure. NEP89 quenched the two films, and PET-MAD relaxed them, and then, with every mass set to 25 u, melted the middle of the stack at 5000 K, held it at 3200 K for 4.5 ps, cooled it to 1400 K in 9 ps and then to 100 K, and relaxed it. r²SCAN at 500 eV (PAW, Γ point, dipole correction) then relaxed it for up to 12 steps, towards 0.12 eV/Å. Atoms tagged 0 stayed where the potentials put them, and those tagged 2 moved as one body. The undoped stacks' and crystalline oxides' values were calculated beforehand in the DFT code, with the same PAW files. A threshold shift is the vacuum step of a blank, which is the same stack with a layer of HfO₂, less this stack's.", "check_against_measurements": "This method missed its check: for six elements, differences between mean shifts were 0.32 V off, where 0.25 was allowed and predicting no change gives 0.44. That supports a large change's direction, and not its size. The other quantities are unchecked. No measured shift was compared for Li. No measured shift was compared for V.", "limits": "There is no silicon channel, gate metal or fixed charge, and the layer was put at the interface by hand. The potentials have no explicit long-range electrostatics. PET-MAD's energies favour large dipoles more than r²SCAN's do, so it probably exaggerates differences between layers. The slab's free faces can set its gap. The melt's height is fixed by an assumed volume for each oxide, which the added thickness mostly repeats.", "note": "This is one small glass. Its step scatters from glass to glass by 0.6 to 1.2 V, depending on the layer, so only the mean of many is a prediction. A state's shares are as the DFT code divides it among the atoms, and another division would give other shares.", "zero_of_the_shifts": "The blank only adds HfO₂ to HfO₂, which should shift nothing, yet its vacuum step lies 0.26 ± 0.05 V from that of the stack with no layer, for an unknown cause. So the zero of these shifts is unsure by about that much, and those from the blank were mostly more negative than the measured ones.", "threshold_shift_of_all_cells_V": {"mean": -0.813, "standard_error": 0.087, "cells": 126, "mean_from_the_stack_with_no_layer": -0.547}, "r2SCAN": {"vacuum_step_hafnia_less_silica_eV": -1.208, "slab_gap_eV": 2.244, "highest_filled_state_shares": {"O": 0.94, "Si": 0.03, "Hf": 0.0, "Li": 0.02, "V": 0.0}, "lowest_empty_state_shares": {"O": 0.29, "Si": 0.0, "Hf": 0.03, "Li": 0.0, "V": 0.67}, "threshold_shift_V": 0.106, "largest_force_left_eV_per_angstrom": 0.066, "dopants": {"Li": {"effective_coordination_number": 3.17, "oxygen_bond_angstrom": 1.957, "share_of_its_oxygens_on_Si": 0.28, "share_of_its_oxygens_on_Hf": 0.78}, "V": {"effective_coordination_number": 3.94, "oxygen_bond_angstrom": 1.729, "share_of_its_oxygens_on_Si": 0.0, "share_of_its_oxygens_on_Hf": 1.0}}, "Si_O_Si_bridges": 44, "oxygens_on_one_Si": 8, "O_O_bonds": 0}, "structure_from_the_learned_potentials": {"cell_angstrom": [10.5, 10.5, 28.0], "elements": "O Si O Si O O Si Si O Si O Si O O O O Si O O O O Si Si O O O Si O O O O O Si O O O O Si O O O O Si O O Si Si Si O O O Si O O Si O O O O O O Si Si O O O O O Si Si Si Si O O O O O Hf O Hf O Hf O O O O Hf O O O Hf O O O Hf Hf O O O O O Hf O O O Hf O O O O O Hf Hf Hf Hf Hf Hf O O Hf O O O O Hf Hf O Hf O O Hf O Hf O O O O Hf Hf Hf O O O O Li O O O O Li Li O Li O V O Li Li V O", "tags": "1100011110000011101010000110011010101000100101000000110010011111111111001212111211112212122112111112212212221221121221222122121222221111221212111111111111111111", "positions_angstrom": [[2.594, 0.626, 16.271], [7.156, 1.899, 12.474], [5.775, 4.204, 5.547], [0.482, 7.724, 6.19], [7.397, 4.171, 7.557], [2.768, 3.76, 9.98], [5.843, 0.833, 10.152], [3.548, 0.918, 14.955], [7.17, 3.492, 12.132], [7.151, 4.893, 6.11], [1.87, 5.605, 8.426], [2.647, 4.184, 8.436], [4.549, 8.046, 6.448], [10.038, 4.964, 7.422], [6.6, 2.186, 9.532], [7.327, 5.037, 9.938], [6.534, 6.45, 9.775], [0.224, 9.252, 5.646], [7.663, 7.634, 9.643], [6.677, 8.81, 7.561], [5.889, 1.168, 11.744], [1.114, 0.074, 6.098], [10.056, 5.0, 5.79], [2.691, 8.866, 8.351], [0.391, 0.531, 7.467], [1.01, 4.836, 11.744], [2.557, 4.469, 11.439], [0.072, 7.45, 7.766], [1.223, 1.496, 5.317], [10.324, 6.252, 9.967], [0.645, 1.865, 12.032], [8.544, 4.627, 5.286], [3.342, 9.443, 9.789], [0.797, 4.043, 5.31], [2.866, 3.276, 12.492], [3.434, 2.932, 5.601], [6.91, 10.146, 9.891], [5.918, 7.465, 7.079], [4.088, 4.281, 7.7], [10.306, 6.548, 5.308], [3.956, 6.021, 17.352], [8.363, 1.619, 7.652], [0.286, 5.98, 8.446], [9.276, 3.29, 10.539], [2.669, 10.062, 6.152], [8.135, 4.319, 11.137], [9.507, 0.617, 8.274], [7.537, 9.067, 8.907], [5.611, 6.534, 8.371], [2.092, 7.518, 6.138], [8.942, 9.605, 8.379], [4.738, 3.371, 6.504], [8.57, 1.246, 11.977], [10.029, 0.928, 9.798], [7.131, 2.637, 8.041], [1.788, 3.089, 7.564], [8.939, 5.426, 11.986], [5.706, 2.26, 7.274], [6.842, 6.506, 6.142], [4.013, 8.068, 12.828], [4.399, 0.255, 9.65], [9.802, 1.857, 11.126], [4.315, 7.195, 11.553], [5.812, 6.593, 11.22], [3.406, 5.821, 11.528], [2.129, 9.74, 10.762], [4.194, 8.144, 10.229], [2.72, 0.86, 13.536], [1.816, 2.206, 13.127], [10.404, 6.003, 11.596], [1.808, 2.898, 5.926], [3.081, 8.616, 6.786], [3.621, 9.313, 17.744], [1.888, 8.968, 22.71], [6.569, 7.588, 16.683], [5.388, 8.966, 22.706], [5.608, 5.086, 19.072], [0.292, 6.47, 18.347], [0.517, 7.308, 16.381], [3.639, 2.568, 22.272], [1.954, 5.546, 19.075], [1.572, 3.408, 16.367], [7.193, 10.383, 17.004], [0.221, 7.232, 12.588], [3.641, 4.038, 20.881], [7.14, 4.037, 20.89], [6.133, 1.422, 15.692], [1.897, 6.525, 22.654], [2.414, 5.057, 15.383], [0.138, 4.041, 20.894], [7.137, 2.564, 22.277], [7.319, 5.058, 16.92], [5.437, 0.139, 19.131], [8.887, 6.524, 22.662], [3.538, 7.429, 18.791], [1.77, 9.102, 16.6], [4.361, 2.312, 15.167], [3.169, 7.792, 15.57], [8.914, 5.412, 18.974], [1.892, 3.716, 22.702], [7.142, 1.312, 20.69], [3.635, 0.902, 18.321], [3.646, 6.566, 20.696], [0.13, 1.315, 20.696], [10.453, 2.353, 17.062], [5.391, 5.155, 21.178], [0.136, 9.286, 20.896], [7.141, 6.564, 20.699], [5.089, 5.849, 14.749], [3.636, 9.286, 20.889], [8.886, 3.715, 22.71], [10.449, 1.108, 18.605], [8.947, 3.814, 17.553], [3.639, 7.817, 22.283], [6.966, 6.243, 15.389], [0.138, 7.82, 22.29], [8.888, 5.156, 21.186], [1.784, 0.357, 19.042], [5.389, 1.272, 22.642], [7.138, 7.816, 22.286], [3.637, 1.311, 20.69], [8.761, 0.008, 19.007], [7.14, 9.284, 20.892], [5.389, 6.522, 22.656], [10.294, 7.704, 14.55], [0.136, 2.568, 22.28], [1.233, 2.714, 14.536], [5.389, 10.4, 21.173], [0.14, 6.567, 20.704], [8.886, 8.967, 22.714], [1.886, 10.403, 21.179], [5.385, 3.714, 22.703], [6.916, 6.545, 18.563], [1.597, 8.056, 18.478], [8.83, 2.555, 19.057], [1.097, 9.201, 14.68], [1.886, 1.276, 22.647], [8.886, 10.404, 21.18], [7.115, 1.306, 18.592], [1.891, 5.157, 21.18], [2.746, 2.799, 17.858], [8.884, 1.273, 22.653], [10.401, 10.032, 17.202], [5.333, 2.003, 17.624], [5.767, 3.922, 17.56], [5.473, 7.83, 19.02], [8.666, 6.48, 14.552], [4.828, 10.383, 15.082], [7.576, 2.47, 16.82], [5.627, 9.152, 17.668], [3.44, 4.306, 18.795], [0.188, 4.809, 17.08], [4.499, 8.662, 14.414], [8.862, 8.958, 15.485], [8.736, 9.332, 17.107], [8.815, 7.905, 18.066], [0.599, 9.505, 9.84], [2.402, 9.358, 12.636], [3.643, 6.169, 15.668], [7.095, 1.719, 14.053]]}, "structure_after_r2SCAN": {"cell_angstrom": [10.5, 10.5, 28.0], "elements": "O Si O Si O O Si Si O Si O Si O O O O Si O O O O Si Si O O O Si O O O O O Si O O O O Si O O O O Si O O Si Si Si O O O Si O O Si O O O O O O Si Si O O O O O Si Si Si Si O O O O O Hf O Hf O Hf O O O O Hf O O O Hf O O O Hf Hf O O O O O Hf O O O Hf O O O O O Hf Hf Hf Hf Hf Hf O O Hf O O O O Hf Hf O Hf O O Hf O Hf O O O O Hf Hf Hf O O O O Li O O O O Li Li O Li O V O Li Li V O", "tags": "1100011110000011101010000110011010101000100101000000110010011111111111001212111211112212122112111112212212221221121221222122121222221111221212111111111111111111", "positions_angstrom": [[2.406, 0.569, 16.168], [7.108, 1.876, 12.451], [5.775, 4.204, 5.547], [0.482, 7.724, 6.19], [7.397, 4.171, 7.557], [2.754, 3.734, 9.973], [5.823, 0.83, 10.126], [3.377, 0.856, 14.872], [7.122, 3.47, 12.116], [7.151, 4.893, 6.11], [1.87, 5.605, 8.426], [2.647, 4.184, 8.436], [4.549, 8.046, 6.448], [10.038, 4.964, 7.422], [6.588, 2.186, 9.524], [7.278, 5.038, 9.941], [6.512, 6.461, 9.783], [0.224, 9.252, 5.646], [7.647, 7.641, 9.658], [6.677, 8.81, 7.561], [5.847, 1.15, 11.717], [1.114, 0.074, 6.098], [10.056, 5.0, 5.79], [2.691, 8.866, 8.351], [0.391, 0.531, 7.467], [0.986, 4.834, 11.714], [2.531, 4.457, 11.422], [0.072, 7.45, 7.766], [1.223, 1.496, 5.317], [10.277, 6.233, 9.948], [0.594, 1.9, 11.956], [8.544, 4.627, 5.286], [3.327, 9.457, 9.775], [0.797, 4.043, 5.31], [2.817, 3.277, 12.495], [3.434, 2.932, 5.601], [6.901, 10.152, 9.877], [5.918, 7.465, 7.079], [4.088, 4.281, 7.7], [10.306, 6.548, 5.308], [3.685, 6.029, 17.234], [8.363, 1.619, 7.652], [0.286, 5.98, 8.446], [9.198, 3.269, 10.478], [2.669, 10.062, 6.152], [8.086, 4.3, 11.12], [9.507, 0.617, 8.274], [7.537, 9.067, 8.907], [5.611, 6.534, 8.371], [2.092, 7.518, 6.138], [8.942, 9.605, 8.379], [4.738, 3.371, 6.504], [8.527, 1.233, 11.956], [10.012, 0.913, 9.794], [7.131, 2.637, 8.041], [1.788, 3.089, 7.564], [8.919, 5.368, 11.976], [5.706, 2.26, 7.274], [6.842, 6.506, 6.142], [3.926, 8.065, 12.783], [4.385, 0.262, 9.61], [9.741, 1.86, 11.091], [4.27, 7.196, 11.518], [5.779, 6.608, 11.222], [3.377, 5.815, 11.472], [2.107, 9.75, 10.736], [4.192, 8.166, 10.208], [2.576, 0.812, 13.444], [1.738, 2.201, 13.075], [10.362, 5.979, 11.569], [1.808, 2.898, 5.926], [3.081, 8.616, 6.786], [3.356, 9.249, 17.645], [1.598, 8.872, 22.591], [6.319, 7.518, 16.57], [5.098, 8.87, 22.586], [5.313, 4.992, 18.939], [0.014, 6.414, 18.234], [0.263, 7.262, 16.263], [3.349, 2.472, 22.153], [1.657, 5.448, 18.948], [1.311, 3.403, 16.297], [6.934, 10.302, 16.906], [0.135, 7.226, 12.542], [3.351, 3.942, 20.762], [6.85, 3.94, 20.771], [5.94, 1.352, 15.591], [1.607, 6.429, 22.535], [2.146, 5.039, 15.292], [-0.152, 3.945, 20.774], [6.847, 2.468, 22.157], [7.055, 4.989, 16.797], [5.164, 0.061, 19.019], [8.597, 6.428, 22.542], [3.27, 7.396, 18.701], [1.5, 9.069, 16.501], [4.206, 2.247, 15.034], [2.894, 7.778, 15.428], [8.621, 5.332, 18.873], [1.602, 3.62, 22.582], [6.852, 1.215, 20.571], [3.378, 0.839, 18.213], [3.356, 6.47, 20.576], [-0.16, 1.219, 20.576], [10.214, 2.312, 16.976], [5.101, 5.059, 21.059], [-0.154, 9.19, 20.777], [6.851, 6.468, 20.58], [4.817, 5.838, 14.637], [3.346, 9.19, 20.77], [8.596, 3.619, 22.59], [10.177, 1.038, 18.492], [8.683, 3.743, 17.47], [3.349, 7.721, 22.163], [6.713, 6.181, 15.274], [-0.152, 7.723, 22.17], [8.598, 5.06, 21.066], [1.513, 0.29, 18.911], [5.099, 1.176, 22.523], [6.848, 7.72, 22.167], [3.347, 1.215, 20.571], [8.487, -0.083, 18.891], [6.85, 9.187, 20.772], [5.099, 6.426, 22.536], [10.044, 7.698, 14.46], [-0.154, 2.472, 22.161], [1.101, 2.671, 14.471], [5.099, 10.304, 21.054], [-0.15, 6.471, 20.585], [8.596, 8.871, 22.595], [1.596, 10.307, 21.059], [5.095, 3.618, 22.583], [6.636, 6.452, 18.441], [1.317, 7.99, 18.38], [8.564, 2.47, 18.965], [0.812, 9.224, 14.611], [1.596, 1.18, 22.527], [8.596, 10.308, 21.06], [6.842, 1.224, 18.489], [1.601, 5.061, 21.06], [2.518, 2.763, 17.737], [8.594, 1.177, 22.534], [10.132, 9.986, 17.103], [5.082, 1.917, 17.504], [5.483, 3.836, 17.421], [5.21, 7.754, 18.913], [8.377, 6.529, 14.416], [4.64, 10.307, 15.016], [7.318, 2.411, 16.746], [5.351, 9.06, 17.528], [3.201, 4.276, 18.682], [-0.117, 4.781, 16.95], [4.378, 8.592, 14.398], [8.594, 8.93, 15.394], [8.474, 9.266, 17.02], [8.562, 7.814, 17.957], [0.576, 9.518, 9.837], [2.299, 9.322, 12.6], [3.371, 6.16, 15.548], [7.014, 1.679, 14.023]]}, "run_times": ["melt and quench of 2 cells with the learned potential PET-MAD, 64 runs (160 atoms): 2,052 to 5,844 s each on 4 vCPUs (AMD EPYC, Intel Xeon).", "r²SCAN relaxation, 127 runs (160 atoms): 99 to 671 s each on 16 vCPUs (AMD EPYC, Intel Xeon).", "HSE06 single point, 4 runs (160 atoms): 463 to 882 s each on 16 vCPUs (AMD EPYC, Intel Xeon)."]}